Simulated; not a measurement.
{"formula": "Ba2IrAuC", "space_group": "P4/mmm", "property": "Mössbauer parameters", "of": {"nucleus": "197Au"}, "method": {"name": "r²SCAN", "program": "dft", "known_error": "Those of linear gold(I) were 11 to 38% too small, and those of square-planar gold(III) up to 1.9 mm/s off, most of all where the measured one is near zero."}, "notes": ["Spin–orbit coupling is left out, which can move the gradients at and beside Ir and Au. In our tests it moved some heavy elements' by next to nothing, and Bi's in Bi₂Se₃ by over half.", "The line was fitted to shifts from −1.47 to +2.45 mm/s, so one outside that range may be further off."], "structure": {"cell": {"a": 5.837, "c": 3.856}, "sites": [["Ba", "2e", 0, 0.5, 0.5], ["Ir", "1a", 0, 0, 0], ["Au", "1c", 0.5, 0.5, 0], ["C", "1b", 0, 0, 0.5]], "relaxed_in": "r²SCAN", "starting_structure": "a calculated one from the Alexandria database"}, "values": {"sites": {"Au": {"isomer_shift_mm_per_s": null, "quadrupole_splitting_mm_per_s": -0.23}}}, "ground_state": {"method": "r²SCAN", "program": "dft", "energy_above_hull_meV_per_atom": 42, "magnetic_order": "none"}, "notes_on_the_results": {"notes": ["The parameters are for atoms at rest. Velocities are for the γ ray of 77.3 keV. The splitting has the sign of eQVzz, for the ground level's tabulated quadrupole moment Q of +547 mb (Stone, IAEA, INDC(NDS)-0833, 2021).", "At Au the isomer shift comes out as +7.81 mm/s.", "At Au, a coarser mesh of k-points changes the quadrupole splitting by 0.07 mm/s.", "So its gradient, in 10²¹ V/m², isn't given as a value: Vzz = −2.13 along c (towards a neighbouring Au) and η = 0.", "By Löwdin's projections in the DFT code, Au's d orbitals hold 9.76 electrons, and dxy + dx²−y² − (dxz + dyz)/2 − dz² is 0.00, with z along the axis of Vzz. These counts move charge from anions to cations, so they compare only between sites with like neighbours, and to about 0.03 electron. A positive imbalance makes Vzz more positive, but uneven p orbitals, which aren't counted, often outweigh it.", "The isomer shift is against a source in Pt, from the density at the nucleus by a straight line that is fitted to the measured shifts of 12 sites. It misses those by nearly a fifth of their range, so the shift isn't given as a value."]}, "run_times": {"this_property": ["r²SCAN single point with electric field gradients (5 atoms, 2,940 k-points): 81 s on 4 vCPUs (Intel Xeon).", "r²SCAN single point with electric field gradients on a coarser k-mesh as a check (5 atoms, 1,408 k-points): 45 s on 4 vCPUs (Intel Xeon).", "r²SCAN single point (5 atoms, 648 k-points): 24 s on 4 vCPUs (Intel Xeon).", "Together these used 10 vCPU-minutes."]}}